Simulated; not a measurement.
{"formula": "CrCl3", "space_group": "C2/m", "property": "a magnetic insulator's quasiparticle gap, and each spin's band edges", "method": {"name": "spin-polarised G₀W₀, starting from the crystal as relaxed in r²SCAN+U+rVV10 (U = 1 eV on Cr)", "program": "VASP 6.6.1; our DFT code", "settings": {"start": "HSE06"}, "as_run": ["G₀W₀ from HSE06, by VASP, on its structure and magnetic order from r²SCAN+U+rVV10, with the screening's full dependence on frequency and without spin–orbit coupling or phonons. The d orbitals of Cr are filled as in the ground state, but neither HSE06 nor G₀W₀ has a U.", "The shifts are those of like states in self-consistent r²SCAN+U, at the edges' k-points and others near them in energy. That run has a U of 4 eV, starts from the collinear filling of the d orbitals, and tries no other."], "by_quantity": ["band gap, least direct gap: G₀W₀ from HSE06", "band gap: G₀W₀ from HSE06 with spin–orbit coupling"], "spin_orbit_shift_from": {"band gap": "r²SCAN+U"}, "in_general": "One step of many-body perturbation theory corrects each spin's band edges, in the ground state's magnetic order. Multiplets and phonons are left out, as is spin–orbit coupling unless named. Against 15 magnets' measured, mostly optical gaps, G₀W₀ from r²SCAN missed by 0.35 eV on average. From HSE06 it was near for Mn²⁺, and otherwise 0.8–1.8 eV too wide. In one more, nearly gapless in r²SCAN, both were far too narrow. VASP calculates every self-energy. Our own scripts extrapolate its results in mesh and basis, carry the basis's effect from state to state by a fit, interpolate between k-points, and add spin–orbit shifts from r²SCAN+U, or else PBEsol+U.", "caveats": ["In tests on several magnets, a second GW code with other pseudopotentials gave gaps up to 0.6 eV wider or narrower, which the stated numerical error doesn't cover.", "An early structure has it in P3₂12. This is the accepted one at room temperature, in C2/m."]}, "values": {"band_gap_by_G₀W₀_from_HSE06_in_eV": 4.73, "least_direct_gap_within_one_spin_by_G₀W₀_from_HSE06_in_eV": 4.8, "splitting_of_the_conduction_edge_between_the_spins_by_G₀W₀_from_HSE06_in_eV": 0.83, "splitting_of_the_valence_edge_between_the_spins_by_G₀W₀_from_HSE06_in_eV": 0.72, "edges_in_opposite_spins_by_G₀W₀_from_HSE06": false, "band_gap_of_the_HSE06_run_from_which_G₀W₀_starts_in_eV": 3.89, "margin_from_the_conduction_edge_up_to_the_lowest_empty_d_level_by_G₀W₀_from_HSE06_in_eV": 0, "band_gap_by_G₀W₀_from_HSE06_with_spin–orbit_coupling_in_eV": 4.73, "splitting_of_the_conduction_edge_between_the_spins_by_G₀W₀_from_HSE06_with_spin–orbit_coupling_in_eV": 0.83, "margin_from_the_conduction_edge_up_to_the_lowest_empty_d_level_by_G₀W₀_from_HSE06_with_spin–orbit_coupling_in_eV": 0}, "structure": {"cell": {"a": 5.976, "b": 10.345, "c": 6.086, "beta": 108.55}, "sites": [["Cr", "4g", 0, 0.1666, 0], ["Cl", "4i", 0.2211, 0, 0.2331], ["Cl", "8j", 0.251, 0.3236, 0.2307]], "relaxed_in": "r²SCAN+U+rVV10 (U = 1 eV on Cr)", "starting_structure": "a calculated one from the Materials Project"}, "notes_on_the_results": {"notes": ["G₀W₀ from HSE06, by VASP, on its structure and magnetic order from r²SCAN+U+rVV10, with the screening's full dependence on frequency and without spin–orbit coupling or phonons. The d orbitals of Cr are filled as in the ground state, but neither HSE06 nor G₀W₀ has a U.", "Band gap by G₀W₀: 4.73 eV, indirect, from the zone-boundary point k = (0, 1, 0) to the zone-boundary point k = (0, 1, 0.5). Both edges belong to the majority spin. The least direct gap within one spin is 4.80 eV, at the zone-boundary point k = (0, 1, 0). Here k is in the reciprocal axes of the conventional cell.", "The valence top of the majority spin lies 0.72 eV above the other spin's, and the conduction bottom of the majority spin lies 0.83 eV below the other spin's. In r²SCAN+U+rVV10 the two bottoms lie 0.88 eV apart, and in HSE06 they lie 0.75 eV apart.", "By their charge within the atoms' spheres, the states at the top are 47% Cl p and 35% Cr d, and those at the bottom 67% Cr d and 15% Cl p. Those at the other spin's bottom are 62% Cr d. In these runs HSE06's own gap is 3.89 eV. The electrons' permittivity ε∞, in the RPA on HSE06's orbitals, is 3.2 on the finest mesh. The quasiparticles' weights Z are 0.77 at the top and 0.75 at the bottom.", "Convergence: meshes of 3 and 8 k-points, with the screening and the empty bands cut off at 100 eV, put the two edge states 5.02 eV apart. Extrapolating the mesh changes that by 0.00 eV, and extrapolating the basis by −0.29 eV. These steps are numerical, and only their sum is G₀W₀'s gap. The basis's effect was found by G₀W₀ from r²SCAN+U on a coarse mesh, with cutoffs of up to 330 eV, and carried to these states by a fit on their orbitals. The gap's numerical error is about ±0.15 eV, mostly from the basis. The error of the conduction bottoms' distance is about ±0.14 eV.", "With spin–orbit coupling and the spins along c, the gap is 4.73 eV and the two spins' conduction bottoms lie 0.83 eV apart. The shifts are those of like states in self-consistent r²SCAN+U, at the edges' k-points and others near them in energy. That run has a U of 4 eV, starts from the collinear filling of the d orbitals, and tries no other."], "on_the_method": {"caveats": ["The gap's numerical error is about ±0.15 eV, mostly from the basis.", "The error of the conduction bottoms' distance is about ±0.14 eV."], "uncertainty_of_the_calculation": {"band gap": "0.15 eV"}}}, "run_times": {"this_calculation": ["Our DFT code, r²SCAN+U+rVV10 single point with band energies (8 atoms, 240 k-points, bands at 1 k-point, spin-polarised): 12 s on 16 vCPUs (Intel Xeon)."]}}